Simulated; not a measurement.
{"formula": "LiZr2(AsO4)3", "space_group": "R-3c", "property": "electronic permittivity and Born charges", "method": {"name": "HSE06 perturbation theory, with the ions held, on the structure from r²SCAN", "program": "dft", "known_error": "In our tests of HSE06 on 19 crystals without moments, the electronic permittivity was typically 2% from the measured one, and at worst 35% too low."}, "notes": ["The indices and the reflectance, at normal incidence, hold well below the gap and above the vibrations, and the polarisability is by Clausius and Mossotti's relation. A single permittivity is a mean over directions, and the single index and the reflectance follow from the mean electronic permittivity. The principal indices are listed lowest first, and the birefringence is their spread.", "Tensors have x along a and y in the plane of a and b, and a Born tensor is that of the atom at its site's listed position, with a row for each direction of the field. An element's sites are numbered in the structure's order.", "The remaining notes are on the crystal's structure and ground state.", "A real form can lie above another if it is made at high pressure or temperature. DFT can also misrank two forms, as r²SCAN puts rutile above anatase, and hcp Co above bcc.", "The gap in r²SCAN is typically 20 to 30% too narrow, by our tests."], "caution": "Some of these results are doubtful; see the notes after them.", "structure": {"cell": {"a": 9.205, "c": 22.167}, "sites": [["Li", "6b", 0, 0, 0], ["Zr", "12c", 0, 0, 0.1404], ["As", "18e", 0.2947, 0, 0.25], ["O", "36f", 0.0038, 0.1902, 0.3113], ["O", "36f", 0.0186, 0.1809, 0.9229]], "relaxed_in": "r²SCAN", "starting_structure": "a calculated one from the Materials Project"}, "values": {"electronic_permittivity": 2.93, "refractive_index": 1.71, "principal_refractive_indices": [1.69, 1.723, 1.723], "birefringence": 0.032, "reflectance_below_the_gap": 0.069, "electronic_polarisability_Å3_per_formula_unit": 25.3, "electronic_permittivity_tensor": [[2.97, 0, 0], [0, 2.97, 0], [0, 0, 2.86]], "born_charges_e": [{"site": "Li", "mean": 1.28, "tensor": [[1.15, 0.05, 0], [-0.05, 1.15, 0], [0, 0, 1.53]]}, {"site": "Zr", "mean": 5.64, "tensor": [[5.7, 0.14, 0], [-0.14, 5.7, 0], [0, 0, 5.51]]}, {"site": "As", "mean": 4.0, "tensor": [[4.43, 0, 0], [0, 3.95, 0.04], [0, -0.97, 3.63]]}, {"site": "O1", "mean": -2.03, "tensor": [[-1.49, 0.75, -0.69], [0.67, -2.39, 1.12], [-0.76, 1.1, -2.21]]}, {"site": "O2", "mean": -2.06, "tensor": [[-1.45, 0.77, 0.29], [0.86, -3.04, -0.67], [0.45, -0.82, -1.69]]}]}, "ground_state": {"method": "r²SCAN", "program": "dft", "energy_above_hull_meV_per_atom": 16, "magnetic_order": "none"}, "notes_on_the_results": {"notes": ["The structure's stability wasn't tested in HSE06. In r²SCAN a vibration at Γ is imaginary, at 90i cm⁻¹.", "The remaining notes are on the crystal's structure and ground state.", "The crystal lies 16 meV per atom above another structure of this formula, one from the Materials Project in space group P2_1/c."]}, "run_times": {"this_property": ["HSE06 single point (36 atoms, 9 k-points): 15 s on 16 vCPUs (Intel Xeon).", "HSE06 DFPT permittivity and Born charges with their ground state (36 atoms, 9 k-points, further k-points of its own for the field's response): 2.5 min on 32 vCPUs (Intel Xeon).", "Together these used 83 vCPU-minutes."]}}